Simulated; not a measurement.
{"reaction": "[Sc(NH₂OH)(H₂O)₆]³⁺ ⇌ [Sc(NH₂O)(H₂O)₅]²⁺ + H₂O + H⁺", "what": "Loss of a proton from Sc(III) with 1 × hydroxylamine, at a net charge of +3", "ligand": {"name": "hydroxylamine", "as_a_neutral_molecule": "NH₂OH", "SMILES_without_its_movable_protons,_and_with_its_donors_numbered": "[NH2:1][O-:2]"}, "about": "An equilibrium in water at 25 °C and infinite dilution, of the sort that decides what wet etches, cleans and polishes dissolve and keep in solution. A complex here has one central atom, and is given in its lowest form found, with whatever number of bound waters that has. Ions and ligands are crossed to fill series, so many of these species would really precipitate, polymerise or react further, or form too slowly to be seen, and none of that is considered.", "series": ["Loss of a proton from M(III) with 1 × hydroxylamine, at a net charge of +3", "Loss of a proton from Sc(III) with 1 × L, at a net charge of +3", "Loss of a proton from Sc(III) with n × hydroxylamine, at a net charge of +3", "Loss of a proton from Sc(III) with 1 × hydroxylamine, at a net charge of q"], "method": {"solvent": "There are two models of the water, both inside a continuum. The fuller one gives each solute 12 explicit outer waters, beyond any that are bound to its centre. The other has no outer waters. The continuum has no hydrogen bonds, and hydrates small or highly charged ions too weakly, so without outer waters a reaction that neutralises charge is often too favourable by many powers of ten.", "structures": "The learned potential OrbMol-v2, with a cheap continuum and corrections from DFT, searched the number of bound waters, the donors, the protons' places, the shape and the conformation. The lowest forms were then relaxed in B3LYP-D4 by PySCF, in C-PCM water with SMD's radii, with def2-SVP on H to F, def2-TZVP on heavier atoms (less the main groups' f functions), and diffuse functions on N, chalcogens and halogens. They were ranked by their free energy in ωB97M-V, the main method, less 8 kJ/mol for each bound water, which is our estimate of its gain from outer waters. The lowest was given outer waters, as were any close second and any likely form with one or two more bound waters, which may last only among outer ones. The lowest of those was then taken, by that method and the potential's vibrations, or by DFT's own where those were in doubt. It's used in every method. The model with no outer waters uses the form from which that cluster was begun, which needn't be its own lowest. Except under its clusters, a species is described below as it is with no outer waters.", "outer_waters": "The learned potential searched about 250 arrangements of the outer waters on that form, and B3LYP-D4 relaxed the whole of the likeliest cluster in which the solute keeps its protons and ligands. Its vibrations are from one-sided differences of DFT's forces, less the potential's estimate of their anharmonic error. A solute X has the chemical potential of X(H₂O)₁₂, less that of (H₂O)₁₂ at a twelfth of the liquid's concentration. One minimum so stands for the liquid's many arrangements. Bound waters may come off as it relaxes, which leaves more than 12 outer ones, and those further ones are subtracted at water's own chemical potential. The solute's conformation isn't searched again among the waters, so it may keep an inner hydrogen bond that they would really open. A free ligand, or an ion with only water's ligands, usually has the mean of two or three independent searches. Any CCSD(T) value with outer waters is ωB97M-V's, plus what CCSD(T) changes in the reaction without them, in which each proton is for this counted as H₃O⁺ less H₂O. There is none if a species has another form among the waters.", "free_energies": "All methods share the terms for nuclear motion: a rigid rotor with B3LYP-D4's unscaled harmonic vibrations, from differences of its forces, with Grimme's free-rotor entropy for modes under about 100 cm⁻¹. Small imaginary wavenumbers, which waters' nearly free turns often give, count as real. The terms include the spin's multiplicity and the symmetry number, which for a complex and its clusters is that of its donors on the nearest ideal polyhedron, halved if it's chiral and its ligand isn't. A linear complex has the whole molecule's, if that is larger. Other forms, conformers and orbital degeneracy aren't counted. Solutes are at 1 mol/L, and water is the pure liquid.", "energies": "Final energies are single points by PySCF, in the def2-TZVPD basis with density fitting, in SMD's continuum of water at 25 °C, with SMD18's radii for Br and I and at least 2 Å for each metal. Elements past Kr have def2's scalar-relativistic core potentials, and there is no other relativity, no spin–orbit coupling and no counterpoise correction. The second continuum is C-PCM, with 1.2 times the van der Waals radii (1.32 Å for H, and at least 2.4 Å for metals) and no surface tensions. The values in a vacuum are on the same structures. There most ions with two or more negative charges don't bind their last electrons, which only the basis holds in. CCSD(T) is a composite estimate of its basis limit in a vacuum, with ωB97M-V's solvation energy added: Hartree–Fock in quadruple zeta, MP2's correlation extrapolated from triple and quadruple zeta (both by PySCF), and Psi4's DLPNO-CCSD(T) less its local MP2 in triple zeta, with its normal cut-offs, but for a tight one on pairs and looser ones on triples. The bases are jun-cc-pV(n+d)Z for H, B to F and Al to Cl, cc-pwCVnZ for the d block, and aug-cc-pwCVnZ less its highest diffuse shell for the heavier p block, with core potentials from Cu on. The d block's outer cores and the heavier p block's d shells are correlated, and other cores are frozen. On 14 small reactions of ours, the local approximation was 0.014 eV (0.6% of their mean size) from canonical CCSD(T) on average, and at most 0.04 eV (3%), and bound every complex a little too weakly.", "water": "With outer waters, a water molecule's chemical potential is the step from (H₂O)₁₂ to (H₂O)₁₃, by the means of about 16 searches of each. Without them, it's that of one molecule in the continuum, at 55.34 mol/L.", "protons": "With outer waters, the proton's chemical potential is calculated, as the step from (H₂O)₁₂ to H⁺(H₂O)₁₂. Without them it isn't calculated: its hydration free energy is −1112.5 kJ/mol, which Tissandier and colleagues derived from measurements (as given by Kelly, Cramer and Truhlar, J. Phys. Chem. B 111, 408).", "properties": "Charges, spins and Wiberg's bond orders are of ωB97M-V's orbitals in SMD, in intrinsic atomic orbitals that are built on the free atoms' Hartree–Fock orbitals. The frontier levels are that calculation's too, where the lowest empty one is often a diffuse state, and the dipole is about the centre of mass.", "tests": "Of 464 species that were searched again with twice the starts, 13 came out over 14 kJ/mol lower with outer waters, which is 2.5 powers of ten in a constant, and 13 as much higher. The largest fall was 25 kJ/mol. Of 925 searches of outer waters on ions that had several, 1 ended over 25 kJ/mol above their middle one, or the lower of two. Such a stray is left out, but wouldn't be noticed in a complex with a ligand, which nearly always has only one. In 189 reactions with no outer waters, ωB97M-V/def2-QZVPPD was 2.9 kJ/mol from the main method on average (4.2% of their free energies' mean size). In 189 reactions with no outer waters, ωB97M-V by Psi4 was 0.9 kJ/mol from the main method on average (1.3% of their free energies' mean size).", "runs": "The runs below include those on rival forms, whose warnings needn't apply to the forms that are used."}, "doubts": ["Some of these results are doubtful; see the notes after them."], "results": [{"model": "with 12 outer waters", "equation": "[Sc(NH₂OH)(H₂O)₆]³⁺ ⇌ [Sc(NH₂O)(H₂O)₅]²⁺ + H₂O + H⁺", "known_error": "Against 183 pKa values of complexes and oxoacids that were measured, or follow from measured constants, ωB97M-V's values with 12 outer waters were 1.6 powers of ten off on average (26% of their mean size), with a mean error of −0.3. The other methods' average misses were: PBE0-D3(BJ) 2.2, r²SCAN-D4 2.6, CCSD(T) 2.1 (on 81). Between like-charged cases that differ only in the ion or the ligand, the 1548 changes were off by 55% of their measured mean size, and 90% of the 1221 of a power of ten or more had the right sign. Within one oxidation state, the 563 changes were off by 80% of their measured mean size, and 85% of the 362 of a power of ten or more had the right sign. The check of ωB97M-V, whose marks were 2 powers of ten, 50% and 85%, was missed. For the 15 with this case's charges, the mean error was −0.6, with a standard deviation of 1.4. For the 4 with this ion, the mean error was −0.2. Too few have this ligand to give an error for those.", "scatter": "Independent searches of one solute's outer waters scatter by about 6 kJ/mol, which here is a standard deviation of about 1.4 in the value.", "pKa": {"ωB97M-V": 3.2, "PBE0-D3(BJ)": 1.0, "r²SCAN-D4": 1.2, "CCSD(T)": 2.6}, "agreement": "The 4 methods agree in sign, and span 2.2, or 69% of ωB97M-V's value. They share the structures and the model of the water, whose errors aren't in that spread."}, {"model": "with no outer waters", "equation": "[Sc(NH₂OH)(H₂O)₆]³⁺ ⇌ [Sc(NH₂O)(H₂O)₅]²⁺ + H₂O + H⁺", "known_error": "Against 184 pKa values of complexes and oxoacids that were measured, or follow from measured constants, ωB97M-V's values with no outer waters were 3.7 powers of ten off on average (61% of their mean size), with a mean error of −1.6. The other methods' average misses were: PBE0-D3(BJ) 3.7, r²SCAN-D4 3.6, LC-ωPBE-D3(BJ) 3.8, CCSD(T) 4.3 (on 98). Between like-charged cases that differ only in the ion or the ligand, the 1583 changes were off by 91% of their measured mean size, and 87% of the 1256 of a power of ten or more had the right sign. Within one oxidation state, the 564 changes were off by 118% of their measured mean size, and 85% of the 363 of a power of ten or more had the right sign. The check of ωB97M-V, whose marks were 2 powers of ten, 50% and 85%, was missed. For the 15 with this case's charges, the mean error was −6.8, with a standard deviation of 3.8. For the 4 with this ion, the mean error was −1.9. Too few have this ligand to give an error for those.", "pKa": {"ωB97M-V": -3.9, "PBE0-D3(BJ)": -2.1, "r²SCAN-D4": -2.8, "LC-ωPBE-D3(BJ)": -2.1, "CCSD(T)": -2.8}, "agreement": "The 5 methods agree in sign, and span 1.8, or 46% of ωB97M-V's value. They share the structures and the model of the water, whose errors aren't in that spread.", "in_another_continuum": {"ωB97M-V in C-PCM": -8.8}}], "free_energy's_parts_kJ_per_mol": {"ωB97M-V energy in a vacuum": 307.8, "ωB97M-V SMD solvation": 881.5, "the protons' cited hydration": -1112.5, "B3LYP-D4 nuclear motion, with spin and symmetry": -98.9, "total with no outer waters": -22.2, "ωB97M-V change to the model with outer waters": 40.2, "total with 12 outer waters": 18.1}, "species": [{"species": "[Sc(NH₂OH)(H₂O)₆]³⁺", "spin": "singlet", "coordination_number": 7, "shape": "capped octahedral", "opposite_each_other": ["H₂O and H₂O", "H₂O and O on N of NH₂OH"], "bonds_to_the_centre": [{"donor": "O on N of NH₂OH", "B3LYP-D4_lengths_Å": [2.04], "ωB97M-V_bond_orders": [0.6]}, {"donor": "H₂O", "B3LYP-D4_lengths_Å": [2.181, 2.201, 2.213, 2.224, 2.224, 2.252], "ωB97M-V_bond_orders": [0.36, 0.35, 0.33, 0.33, 0.31, 0.3]}], "ωB97M-V_charges_e": {"Sc": 1.49, "NH₂OH": 0.34, "H₂O, on average": 0.19}, "the_ligands'_movable_protons_are_on": {"amine N": 1}, "most_positive_proton": {"on": "O", "ωB97M-V_charge_e": 0.444, "B3LYP-D4_bond_length_Å": 0.971}, "ωB97M-V_levels_eV": {"highest filled": -11.37, "lowest empty": 0.266}, "ωB97M-V_dipole_D": 4.96, "ωB97M-V_SMD_solvation_energy_kJ_per_mol": -1812.6, "CCSD_T1_diagnostic": 0.012, "B3LYP-D4_zero_point_energy_kJ_per_mol": 507.3, "symmetry_number": 1, "searched": {"relaxations by the learned potential": 176, "constitutions ranked by DFT": 24, "forms that DFT began to relax": 9}, "other_forms": [{"form": "[Sc(NH₂OH)(H₂O)₇]³⁺", "spin": "singlet", "shape": "square antiprismatic", "donors": {"O on N of NH₂OH": 1, "H₂O": 7}, "the_ligands'_movable_protons_are_on": {"amine N": 1}, "free_energy_above_it_with_no_outer_waters_kJ_per_mol": {"ωB97M-V": 12.6, "PBE0-D3(BJ)": 18.6, "r²SCAN-D4": 11.9, "LC-ωPBE-D3(BJ)": 19.9}}, {"form": "[Sc(NH₂OH)(H₂O)₇]³⁺", "spin": "singlet", "shape": "square antiprismatic", "donors": {"O on N of NH₂OH": 1, "H₂O": 7}, "the_ligands'_movable_protons_are_on": {"amine N": 1}, "free_energy_above_it_with_no_outer_waters_kJ_per_mol": {"ωB97M-V": 13.5, "PBE0-D3(BJ)": 20.2, "r²SCAN-D4": 12.5, "LC-ωPBE-D3(BJ)": 20.6}}, {"form": "[Sc(NH₂OH)(H₂O)₅]³⁺", "spin": "singlet", "shape": "octahedral", "donors": {"O on N of NH₂OH": 1, "H₂O": 5}, "the_ligands'_movable_protons_are_on": {"amine N": 1}, "free_energy_above_it_with_no_outer_waters_kJ_per_mol": {"ωB97M-V": 0.0, "PBE0-D3(BJ)": -5.1, "r²SCAN-D4": 4.8, "LC-ωPBE-D3(BJ)": -8.1}}], "B3LYP-D4_harmonic_wavenumbers_cm⁻¹": "45 61 73 131 141 147 153 163 170 180 187 189 192 203 210 216 240 246 265 277 282 287 298 304 323 331 346 352 374 389 400 431 453 542 559 581 593 601 664 1103 1197 1208 1518 1570 1572 1573 1578 1586 1590 1592 1596 3298 3403 3449 3738 3739 3741 3744 3746 3748 3815 3815 3819 3821 3823 3827", "B3LYP-D4_atoms_Å": "Sc 0.000 0.000 0.000; N -0.773 -2.926 -0.370; O -0.995 -1.752 0.320; H -0.470 -2.722 -1.341; H -1.637 -3.488 -0.401; O 0.203 -0.940 -2.037; O 1.540 1.279 -0.970; O 0.931 1.103 1.661; O -1.604 0.470 1.468; O -1.317 1.320 -1.131; O 1.761 -1.314 0.264; H -1.811 1.398 1.665; H 1.815 -1.861 1.065; H -1.153 1.550 -2.060; H -0.326 -0.584 -2.770; H 1.655 2.193 -0.661; H 0.619 0.958 2.570; H -2.456 0.018 1.354; H 1.097 -1.081 -2.391; H -2.280 1.308 -1.006; H 1.606 1.308 -1.938; H 2.644 -0.928 0.140; H 1.898 1.182 1.711; H -0.040 -3.495 0.085", "forms_compared_with_outer_waters": {"about": "Each is from its own search, and as DFT left it. Their free energies are by ωB97M-V and the learned potential's vibrations, and are unsure by about 10 kJ/mol. ", "forms": [{"form": "[Sc(NH₂OH)(H₂O)₆]³⁺", "spin": "singlet", "shape": "capped trigonal prismatic", "donors": {"O on N of NH₂OH": 1, "H₂O": 6}, "the_ligands'_movable_protons_are_on": {"amine N": 1}, "free_energy_kJ_per_mol": 0}, {"form": "[Sc(NH₂OH)(H₂O)₇]³⁺", "spin": "singlet", "shape": "dodecahedral", "donors": {"O on N of NH₂OH": 1, "H₂O": 7}, "the_ligands'_movable_protons_are_on": {"amine N": 1}, "free_energy_kJ_per_mol": 11}]}, "its_clusters_with_outer_waters": [{"hydrogen_bonds_given_to_the_outer_waters": 11, "hydrogen_bonds_taken_from_them": 1, "ωB97M-V_charge_on_them_e": 0.8, "B3LYP-D4_bonds_to_the_centre_Å": {"O on N of NH₂OH": [2.118], "H₂O": [2.139, 2.195, 2.197, 2.204, 2.23, 2.263]}, "ωB97M-V_chemical_potential_less_that_with_no_outer_waters_kJ_per_mol": -59.6}], "the_first_cluster's_B3LYP-D4_atoms_Å": "Sc 0.000 0.000 0.000; N -1.141 -2.820 0.002; O -1.301 -1.568 0.578; H -0.756 -2.704 -0.959; H -2.046 -3.309 -0.047; O 0.085 -1.251 -1.883; O 1.523 1.161 -0.953; O 1.008 0.825 1.777; O -1.545 1.090 1.183; O -1.336 1.047 -1.393; O 1.466 -1.588 0.397; H -1.523 1.034 2.171; H 1.528 -1.961 1.310; H -1.185 0.962 -2.365; H -0.335 -0.866 -2.684; H 2.338 1.551 -0.530; H 0.466 0.934 2.591; H -2.466 0.970 0.908; H 0.996 -1.507 -2.191; H -1.496 2.009 -1.208; H 1.684 1.132 -1.934; H 2.369 -1.663 0.002; H 1.864 0.445 2.099; H -0.484 -3.402 0.545; O 5.013 0.027 1.031; H 4.453 -0.147 1.830; H 5.934 0.027 1.333; O -1.044 -1.906 3.271; H -1.244 -1.791 2.306; H -1.710 -2.520 3.617; O 3.981 -1.855 -0.603; H 4.365 -2.717 -0.382; H 4.478 -1.188 -0.064; O 1.581 -2.519 2.953; H 1.797 -3.449 3.116; H 0.629 -2.400 3.199; O 1.962 0.901 -3.596; H 2.645 1.461 -4.036; H 2.330 -0.009 -3.522; O -0.662 0.426 -3.915; H -1.095 0.462 -4.780; H 0.283 0.698 -4.033; O -1.787 3.657 -0.861; H -1.678 3.784 0.095; H -1.120 4.238 -1.261; O 3.175 -0.319 2.977; H 2.708 -1.178 3.119; H 3.326 0.055 3.859; O 2.553 -1.689 -2.904; H 2.715 -2.457 -3.473; H 3.186 -1.764 -2.149; O -0.895 0.746 3.742; H -1.021 -0.232 3.815; H -1.199 1.149 4.569; O 3.743 2.234 0.040; H 4.282 1.498 0.419; H 3.567 2.829 0.785; O 3.790 2.566 -4.792; H 4.584 2.700 -4.250; H 4.129 2.252 -5.645"}, {"species": "[Sc(NH₂O)(H₂O)₅]²⁺", "spin": "singlet", "coordination_number": 7, "shape": "distorted pentagonal bipyramidal", "opposite_each_other": ["H₂O and H₂O", "H₂O and H₂O", "H₂O and O on N of NH₂O", "H₂O and amine N of NH₂O"], "bonds_to_the_centre": [{"donor": "O on N of NH₂O", "B3LYP-D4_lengths_Å": [1.984], "ωB97M-V_bond_orders": [0.66]}, {"donor": "amine N of NH₂O", "B3LYP-D4_lengths_Å": [2.177], "ωB97M-V_bond_orders": [0.39]}, {"donor": "H₂O", "B3LYP-D4_lengths_Å": [2.179, 2.18, 2.197, 2.198, 2.262], "ωB97M-V_bond_orders": [0.35, 0.35, 0.34, 0.34, 0.28]}], "ωB97M-V_charges_e": {"Sc": 1.41, "NH₂O": -0.36, "H₂O, on average": 0.19}, "most_positive_proton": {"on": "O", "ωB97M-V_charge_e": 0.445, "B3LYP-D4_bond_length_Å": 0.971}, "ωB97M-V_levels_eV": {"highest filled": -9.982, "lowest empty": 0.369}, "ωB97M-V_dipole_D": 9.35, "ωB97M-V_SMD_solvation_energy_kJ_per_mol": -900.3, "CCSD_T1_diagnostic": 0.015, "B3LYP-D4_zero_point_energy_kJ_per_mol": 398.8, "symmetry_number": 1, "searched": {"relaxations by the learned potential": 176, "constitutions ranked by DFT": 30, "forms that DFT began to relax": 9}, "other_forms": [{"form": "[Sc(NH₂O)(H₂O)₆]²⁺", "spin": "singlet", "shape": "dodecahedral", "donors": {"amine N of NH₂O": 1, "O on N of NH₂O": 1, "H₂O": 6}, "free_energy_above_it_with_no_outer_waters_kJ_per_mol": {"ωB97M-V": 10.7, "PBE0-D3(BJ)": 16.1, "r²SCAN-D4": 8.5, "LC-ωPBE-D3(BJ)": 18.1}}, {"form": "[Sc(NH₂OH)(OH)(H₂O)₄]²⁺", "spin": "singlet", "shape": "octahedral", "donors": {"O on N of NH₂OH": 1, "H₂O": 4, "OH": 1}, "the_ligands'_movable_protons_are_on": {"amine N": 1}, "free_energy_above_it_with_no_outer_waters_kJ_per_mol": {"ωB97M-V": 15.5, "PBE0-D3(BJ)": 13.0, "r²SCAN-D4": 17.4, "LC-ωPBE-D3(BJ)": 13.4}}], "B3LYP-D4_harmonic_wavenumbers_cm⁻¹": "20 86 89 92 106 115 125 130 136 153 160 168 172 195 197 229 235 241 246 279 316 331 345 364 390 425 496 508 517 522 525 547 566 960 1101 1247 1567 1568 1572 1572 1572 1587 3440 3534 3747 3749 3750 3759 3760 3824 3826 3828 3842 3842", "B3LYP-D4_atoms_Å": "Sc 0.000 0.000 0.000; N -2.082 -0.061 -0.634; O -1.732 0.908 0.331; H -2.447 0.387 -1.480; H -2.785 -0.706 -0.258; O 0.570 1.336 -1.625; O 0.294 -1.652 -1.420; O 0.585 1.455 1.539; O -0.293 -1.566 1.486; O 2.215 -0.415 0.199; H 0.587 2.300 -1.511; H 1.274 1.117 -2.257; H 1.177 -1.920 -1.720; H -0.329 -1.871 -2.130; H 1.413 1.424 2.044; H -0.060 1.942 2.075; H -0.393 -1.381 2.434; H 0.119 -2.442 1.412; H 2.842 0.302 0.011; H 2.527 -0.831 1.019", "forms_compared_with_outer_waters": {"about": "Each is from its own search, and as DFT left it. Their free energies are by ωB97M-V and the learned potential's vibrations, and are unsure by about 10 kJ/mol. ", "forms": [{"form": "[Sc(NH₂O)(H₂O)₅]²⁺", "spin": "singlet", "shape": "pentagonal bipyramidal", "donors": {"amine N of NH₂O": 1, "O on N of NH₂O": 1, "H₂O": 5}, "free_energy_kJ_per_mol": 0}, {"form": "[Sc(NH₂O)(H₂O)₆]²⁺", "spin": "singlet", "shape": "dodecahedral", "donors": {"amine N of NH₂O": 1, "O on N of NH₂O": 1, "H₂O": 6}, "free_energy_kJ_per_mol": 7}]}, "its_clusters_with_outer_waters": [{"hydrogen_bonds_given_to_the_outer_waters": 10, "hydrogen_bonds_taken_from_them": 3, "ωB97M-V_charge_on_them_e": 0.61, "B3LYP-D4_bonds_to_the_centre_Å": {"O on N of NH₂O": [2.02], "amine N of NH₂O": [2.206], "H₂O": [2.137, 2.177, 2.209, 2.212, 2.263]}, "ωB97M-V_chemical_potential_less_that_with_no_outer_waters_kJ_per_mol": -35.5}], "the_first_cluster's_B3LYP-D4_atoms_Å": "Sc 0.000 0.000 0.000; N -2.160 -0.197 -0.404; O -1.775 0.846 0.465; H -2.633 0.182 -1.229; H -2.784 -0.851 0.076; O 0.172 1.239 -1.782; O 0.125 -1.806 -1.266; O 0.659 1.618 1.358; O -0.039 -1.349 1.657; O 2.249 -0.181 -0.178; H 0.570 2.124 -1.610; H 0.561 0.872 -2.617; H 1.006 -1.998 -1.652; H -0.485 -1.777 -2.049; H 1.547 1.516 1.797; H 0.030 1.891 2.082; H -0.143 -0.994 2.588; H 0.512 -2.166 1.713; H 2.758 0.668 -0.253; H 2.683 -0.664 0.574; O 1.612 -3.505 1.891; H 1.695 -4.089 1.119; H 1.453 -4.096 2.645; O -0.967 2.213 3.394; H -0.780 3.018 3.933; H -1.904 2.269 3.085; O 3.115 1.386 2.470; H 3.252 0.417 2.451; H 3.553 1.706 1.656; O 3.407 -1.408 1.945; H 2.856 -2.221 2.023; H 4.315 -1.717 1.805; O 1.085 -0.026 -3.978; H 1.480 0.416 -4.744; H 1.781 -0.616 -3.600; O -1.266 -1.445 -3.554; H -0.496 -0.953 -3.918; H -1.374 -2.215 -4.133; O 3.655 2.143 -0.218; H 4.380 2.260 -0.851; H 2.958 2.793 -0.467; O 1.281 3.446 -0.626; H 0.959 3.015 0.199; H 0.994 4.371 -0.589; O -0.400 4.430 4.935; H 0.532 4.439 5.204; H -0.517 5.259 4.443; O -3.423 1.987 2.207; H -3.791 2.793 1.814; H -2.897 1.554 1.479; O -0.386 -0.355 4.094; H 0.424 -0.369 4.625; H -0.582 0.604 3.943; O 2.645 -1.650 -2.440; H 2.760 -1.101 -1.629; H 3.444 -2.189 -2.533"}], "notes_on_the_results": {"doubts": ["[Sc(NH₂OH)(H₂O)₆]³⁺: In a cluster with outer waters: It has an imaginary wavenumber of 101i cm⁻¹, which was counted as real, so it may not be a minimum."]}, "run_times": ["a search by a learned potential (OrbMol-v2, with a cheap continuum), with single points and forces by B3LYP-D4 in C-PCM water in PySCF, 2 runs (26 to 30 atoms): 832 to 951 s each on 8 vCPUs (AMD EPYC).", "relaxation of the likeliest forms by B3LYP-D4 in C-PCM water, in PySCF, 3 runs (20 to 30 atoms): 99 to 1,781 s each on 8 vCPUs (AMD EPYC, Intel Xeon).", "a search by a learned potential (OrbMol-v2, with a cheap continuum), with single points by B3LYP-D4 in C-PCM water in PySCF (3 atoms): 18 s on 8 vCPUs (AMD EPYC).", "relaxation of the likeliest forms by B3LYP-D4 in C-PCM water, in PySCF (3 atoms): 17 s on 4 vCPUs (AMD EPYC).", "vibrations by B3LYP-D4 in C-PCM water, in PySCF (3 atoms): 5 s on 4 vCPUs (AMD EPYC).", "def2-TZVPD single points in PySCF, in four functionals in SMD water, and in ωB97M-V also in C-PCM and a vacuum, 10 runs (3 to 27 atoms): 11 to 1,013 s each on 4 vCPUs (AMD EPYC).", "vibrations by B3LYP-D4 in C-PCM water, in PySCF, 8 runs (20 to 27 atoms): 339 to 1,026 s each on 16 vCPUs (AMD EPYC, Intel Xeon).", "a search of outer waters by a learned potential (OrbMol-v2, with a cheap continuum), 4 runs (56 to 63 atoms): 516 to 1,588 s each on 32 vCPUs (AMD EPYC, Intel Xeon).", "relaxation with outer waters by B3LYP-D4 in C-PCM water, in PySCF, 4 runs (56 to 63 atoms): 826 to 1,605 s each on 16 vCPUs (AMD EPYC, Intel Xeon).", "def2-TZVPD single points in PySCF, in three functionals in SMD water, 3 runs (59 to 63 atoms): 815 to 1,268 s each on 32 vCPUs (AMD EPYC).", "vibrations with outer waters by B3LYP-D4 in C-PCM water, in PySCF, 5 runs (56 to 60 atoms): 1,803 to 4,241 s each on 32 vCPUs (AMD EPYC, Intel Xeon).", "def2-TZVPD single points in PySCF, in three functionals in SMD water (56 atoms): 1,515 s on 16 vCPUs (Intel Xeon)."]}